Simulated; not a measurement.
{"formula": "Hf5Mn4Pt", "space_group": "P4/mmm", "property": "orbital make-up of the electronic states", "method": {"name": "r²SCAN, with Löwdin's projections of the states", "program": "our DFT code", "known_error": "In our tests on 61 crystals, our DFT code and VASP agreed within 0.05 eV on a centre and 1 point on a share nine times in ten, but another choice of orbitals often changes a share by 10 to 60% of itself, and typically moves a centre by 0.1 eV, or by 0.3 for an early metal's d and 0.7 for a metal's p."}, "notes": ["Our DFT code projects the states on free atoms' orbitals, made orthogonal by Löwdin's method, and our own script averages over energy, so counts and shares are approximate.", "A shell's centre is the mean energy of the middle 80% of its filled states, over all its element's atoms, and its marks are the means around their 10% and 90% points. Its count includes its share of the bonds, so a formally empty shell has one too.", "Energies are from the Fermi level, and states are counted down to −12 eV, or −17 for Hf 5d. A shell may have gaps between its marks, so its centre is a mean and needn't be a level. Weight in a distant band can pull a mark far out, and the centre too.", "Densities of states are of both spins, and are converged to about 5%, except beside narrow peaks and in dips. Those at the Fermi level are averaged over about 0.1 eV, so beside a steep edge they take in its tail.", "The rest of the states lies in shells that aren't named, such as most elements' outer s, or in no orbital, as between the atoms. Most metals' empty p shells aren't projected on, so their neighbours' counts and shares take in part of that weight.", "These states are calculated without spin–orbit coupling, which would split Hf 5d and Pt 5d.", "The remaining notes are on the crystal's structure and ground state.", "r²SCAN can give a metal moments that are too large, or that the real one lacks, and can choose the wrong order.", "r²SCAN's large moments on Mn made several metals' volumes over 5% too large in our tests."], "caution": "The crystal's structure or ground state is in some doubt; see the notes after the results.", "values": {"filled_shells": {"Hf 5d": {"electrons_per_atom": 3.1, "centre_eV": -2.32, "lower_mark_eV": -4.7, "upper_mark_eV": -0.6}, "Mn 3d": {"electrons_per_atom": 5.9, "centre_eV": -1.83, "lower_mark_eV": -3.3, "upper_mark_eV": -0.6}, "Pt 5d": {"electrons_per_atom": 8.9, "centre_eV": -4.45, "lower_mark_eV": -5.7, "upper_mark_eV": -2.4}}, "states_at_the_fermi_level_per_eV_per_atom": 0.77, "mean_states_per_eV_per_atom_in_ranges_from_the_fermi_level": {"−1.5 to 0 eV": 1.13, "−0.3 to 0 eV": 0.72, "0 to 0.3 eV": 0.72, "0 to 1.5 eV": 0.85}, "shares_at_the_fermi_level_percent": {"Mn 3d": 42, "Hf 5d": 39, "Pt 5d": 2, "the rest": 17}, "states_at_the_fermi_level_per_eV_per_atom_of_its_element": {"Hf 5d": 0.6, "Mn 3d": 0.81, "Pt 5d": 0.17}}, "structure": {"cell": {"a": 3.217, "c": 16.189}, "sites": [["Hf", "1a", 0, 0, 0], ["Hf", "2g", 0, 0, 0.208], ["Hf", "2g", 0, 0, 0.3948], ["Mn", "2h", 0.5, 0.5, 0.1026], ["Mn", "2h", 0.5, 0.5, 0.304], ["Pt", "1d", 0.5, 0.5, 0.5]], "relaxed_in": "r²SCAN", "starting_structure": "a calculated one from the Alexandria database"}, "ground_state": {"method": "r²SCAN", "program": "our DFT code", "energy_above_hull_meV_per_atom": 122, "magnetic_order": "antiferromagnetic"}, "notes_on_the_results": {"notes": ["Within 1.5 eV of the Fermi level the density of states, per eV and atom and averaged over about 0.1 eV, is highest (1.67) at the lower end of that range. Within 1.5 eV of the Fermi level it is lowest (0.59) at −0.30 eV.", "The remaining notes are on the crystal's structure and ground state.", "Against the structure on which the magnetic orders were first compared, the lowest one's relaxation strains the crystal by up to 1.9% and shifts atoms by up to 0.11 Å."]}, "run_times": {"this_property": ["Our DFT code, r²SCAN single point with density of states (10 atoms, 363 k-points, 1,600-point k-mesh for the density of states, spin-polarised): 2.9 min on 16 vCPUs (Intel Xeon)."]}}